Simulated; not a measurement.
{"formula": "Zr5VSb2", "space_group": "I4/mcm", "property": "Mössbauer parameters", "of": {"nucleus": "121Sb"}, "method": {"name": "r²SCAN", "program": "dft", "known_error": "In our tests its isomer shifts missed 16 measured ones by 0.5 mm/s on average, and its quadrupole couplings missed 83 measured ones of various elements, three of them Sb's, by 10% in the median."}, "notes": ["The parameters are for atoms at rest. Velocities are for the γ ray of 37.13 keV. The coupling is eQVzz, for the ground level's tabulated quadrupole moment Q of −543 mb (Stone, IAEA, INDC(NDS)-0833, 2021).", "The hyperfine field rests on the calculated magnetic order, leaves out its orbital and dipolar parts, and isn't given as a value. At Sb in Pd₂MnSb it was 15% too large (Phys. Rev. C 13, OSTI 7362589).", "The isomer shift is against InSb, from the density at the nucleus by a straight line that is fitted to the measured shifts of 16 sites. In our tests that line put InSb itself at +0.47 mm/s, and not at zero. How well it ranks similar crystals hasn't been tested.", "Spin–orbit coupling is left out, which can move the gradients at and beside Sb. In our tests it moved some heavy elements' by next to nothing, and Bi's in Bi₂Se₃ by over half.", "The gradients are those of the magnetic state, whose order, uneven filling of the orbitals or slight distortion can give a site a gradient or an asymmetry that the structure's symmetry forbids.", "Where the asymmetry is near 1, the signs and Vzz's axis say little."], "caution": "The crystal's structure or ground state is in some doubt; see the notes after the results.", "structure": {"cell": {"a": 11.167, "c": 5.581}, "sites": [["Zr", "4b", 0, 0.5, 0.25], ["Zr", "16k", 0.0752, 0.2071, 0], ["V", "4a", 0, 0, 0.25], ["Sb", "8h", 0.1621, 0.6621, 0]], "relaxed_in": "r²SCAN", "starting_structure": "a calculated one, made by putting other elements into a structure from the Materials Project or the Crystallography Open Database and relaxing it with the learned potential PET-OMat"}, "values": {"sites": {"Sb": {"isomer_shift_mm_per_s": 2.0, "quadrupole_coupling_mm_per_s": 5.81, "Vzz_1e21_V_per_m2": 13.2, "asymmetry": 1.0, "contact_hyperfine_field_T": null}}}, "ground_state": {"method": "r²SCAN", "program": "dft", "energy_above_hull_meV_per_atom": 6, "magnetic_order": "antiferromagnetic"}, "notes_on_the_results": {"notes": ["At Sb the asymmetry is so near 1 that the quadrupole coupling and Vzz have no sign.", "At Sb the calculation gives a contact hyperfine field of zero.", "By Löwdin's projections, Sb's valence shell holds 1.49 s and 3.80 p electrons, of which the p orbital along the axis of Vzz holds 1.30 electrons, and the two across it 1.25 each on average. These counts move charge from anions to cations, so they compare only between sites with like neighbours, and to about 0.03 electron. In our tests an imbalance of under 0.2 electron followed the gradient poorly. In a few test crystals an s electron was worth about −19 mm/s of shift, and a p electron +1.", "The remaining notes are on the crystal's structure and ground state.", "DFT often gives a metal weak moments that the real one lacks, so this one's may not be real."]}, "run_times": {"this_property": ["r²SCAN single point with electric field gradients, 2 runs (16 atoms, spin-polarised): 2.6 min (320 k-points) and 3.0 min (648 k-points) on 16 vCPUs (AMD EPYC).", "r²SCAN single point (16 atoms, 320 k-points, spin-polarised): 3.1 min on 16 vCPUs (AMD EPYC).", "Together these used 2.3 vCPU-hours."]}}